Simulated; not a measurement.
{"formula": "Rb4Ce3ScS8", "space_group": "R-3m", "property": "refractive index and optical absorption", "method": {"name": "r²SCAN+rVV10 by independent particles, moved to HSE06's gap, without excitons, local fields, phonons or spin–orbit coupling", "program": "dft", "known_error": "We have no test on magnets, and in our tests on 54 other crystals with direct gaps over 1.2 eV, it missed the refractive index measured below the gap by 3% on average."}, "notes": ["Spin–orbit coupling, which is left out, splits a partly filled f shell, and may change the gap and this spectrum markedly.", "The onsets share the error of HSE06's gap. We have no test on such magnets, and in our tests on 44 magnetic insulators of 3d metals HSE06 missed the measured gap by 0.7 eV on average.", "The remaining notes are on the crystal's structure and ground state.", "r²SCAN leaves the 4f electron of trivalent Ce at the Fermi level, which can make an insulator a metal. A partly filled 4f shell has several states in r²SCAN, and a calculation can end in one that is up to 0.1 eV per atom above the lowest.", "Beside the open 4f shell of trivalent Ce, Eu or Yb, the gap in r²SCAN+rVV10 usually opens at the 4f levels, and was 4 to 8 times too narrow in our tests on five oxides.", "r²SCAN+rVV10 can choose the wrong magnetic order, or give one to a crystal that really has none."], "caution": "Some of these results are doubtful; see the notes after them.", "structure": {"cell": {"a": 8.285, "c": 22.803}, "sites": [["Rb", "3a", 0, 0, 0], ["Rb", "9e", 0.5, 0, 0], ["Ce", "9d", 0.5, 0, 0.5], ["Sc", "3b", 0, 0, 0.5], ["S", "6c", 0, 0, 0.2341], ["S", "18h", 0.1567, 0.8433, 0.5643]], "relaxed_in": "r²SCAN+rVV10", "starting_structure": "a calculated one from the Alexandria database"}, "values": {"refractive_index_at_long_wavelengths": 2.03, "electronic_permittivity": 4.11, "refractive_index_at_589_nm": 2.09, "refractive_index_at_589_nm_by_polarisation": {"across c": 2.13, "along c": 2.01}, "birefringence_at_long_wavelengths": 0.099, "birefringence_at_589_nm": 0.12, "abbe_number": 20, "onset_of_direct_absorption_at_1_per_μm_eV": 2.9, "onset_above_band_gap_eV": 0.14, "onset_of_direct_absorption_at_10_per_μm_eV": 5.22, "direct_absorption_at_589_nm_per_μm": 0, "efficiency_of_an_ideal_solar_cell_0.5_μm_thick_by_direct_absorption_percent": 5.4}, "ground_state": {"method": "r²SCAN+rVV10", "program": "dft", "energy_above_hull_meV_per_atom": 24, "magnetic_order": "antiferromagnetic", "kind_of_order_is_decided_in_this_method": false}, "notes_on_the_results": {"notes": ["Every transition is moved up by 2.18 eV, which makes the least direct gap 2.76 eV, as in HSE06. That is also its band gap. The calculated cell, of 32 atoms, is nearly 8 copies of a smaller one, whose bands it folds together, so the least direct gap here may be an indirect gap of that smaller cell.", "The transition across r²SCAN+rVV10's least direct gap is forbidden or nearly so: its Kane energy 2|p|²/m is under 0.01 eV. The first transition at that point whose mean Kane energy is 1 eV or more lies 2.32 eV higher.", "Some polarisation reaches 1 per μm at 2.84 eV, and at 3.04 eV all of them do, a spread of 0.20 eV. By axis, it is first reached at 2.86 eV across c and 3.04 eV along c.", "Up to 10 eV, the mean ε₂, smoothed by 0.1 eV, has peaks of 0.43 at 3.2 eV, 5.1 at 6.2 eV and 6.3 at 9.1 eV.", "Sunlight (AM1.5G) offers 3.4 mA/cm² above the band gap of 2.76 eV, of which a film 500 nm thick on a mirror, with no reflection at its front, absorbs 2.4. With only the radiative loss of a perfect absorber with that gap, a film's efficiency would be 5.4%. That is as uncertain as the absorption near the edge.", "The shift exceeds the gap that it corrects, so the strength of the absorption near the edge is uncertain. Where that absorption is strong, the index is uncertain too, even at long wavelengths. In a magnet one shift for all transitions is crude, and those within an ion's own shell, which colour many such crystals, are missing. r²SCAN+rVV10 misplaces the f levels of Ce, so the transitions from or to them are unreliable.", "The order of its spins splits polarisations that the given structure makes alike, so the spread of the onsets is unsure, and the birefringence may owe something to that order.", "The remaining notes are on the crystal's structure and ground state.", "The magnetic order is undecided, since the states that were compared may fill their orbitals differently."]}, "run_times": {"this_property": ["HSE06 single point with band energies (32 atoms, 8 k-points, bands at 4 k-points, spin-polarised): 29 min on 32 vCPUs (Intel Xeon).", "r²SCAN+rVV10 single point with independent-particle optics, with its SCF unconverged (32 atoms, 48 k-points, 242 empty bands, spin-polarised): 28 min on 16 vCPUs (Intel Xeon).", "r²SCAN+rVV10 single point with independent-particle optics (32 atoms, 48 k-points, 242 empty bands, k·p interpolation between the k-points, spin-polarised): 3.0 h on 16 vCPUs (Intel Xeon).", "r²SCAN+rVV10 single point with independent-particle optics (32 atoms, 48 k-points, 1 k-point for the optics, 131 empty bands, spin-polarised): 8.4 min on 32 vCPUs (AMD EPYC).", "Together these used 75 vCPU-hours."]}}